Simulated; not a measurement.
{"formula": "Cs2MgBe2Se4", "space_group": "C2/m", "property": "effective masses", "method": {"name": "r²SCAN+rVV10 without spin–orbit coupling or phonons, as the bare bands' conductivity masses, averaged over each edge's carriers at 300 K", "program": "The DFT code and BoltzTraP2 26.3.1", "known_error": "In our tests against HSE06 with spin–orbit coupling, r²SCAN's mean masses were 8% off for the electrons of 12 semiconductors and 13% off for the holes of nine, which were mostly too light."}, "notes": ["A carrier's mass is the harmonic mean over directions.", "The distance to the next band is the least at one k-point, among the states within 0.1 eV of the edge.", "Coordinates of k are in the reciprocal axes of the conventional cell.", "The remaining notes are on the crystal's structure and ground state.", "The gap in r²SCAN+rVV10 is typically 20 to 30% too narrow, by our tests."], "caution": "Some of these results are doubtful; see the notes after them.", "structure": {"cell": {"a": 15.058, "b": 3.869, "c": 8.142, "beta": 107.57}, "sites": [["Cs", "4i", 0.1314, 0, 0.5329], ["Mg", "2a", 0, 0, 0], ["Be", "4i", 0.3258, 0, 0.0256], ["Se", "4i", 0.2035, 0, 0.1428], ["Se", "4i", 0.4684, 0, 0.2038]], "relaxed_in": "r²SCAN+rVV10", "starting_structure": "a calculated one from the Alexandria database"}, "values": {"electron_mass_mₑ": 0.73, "electron_masses_by_direction_mₑ": {"along b": 0.46, "at 2° from the normal to the bc plane": 0.81, "at 2° from c": 1.4}, "electron_density_of_states_mass_mₑ": 0.89, "effective_density_of_conduction_states_at_300_K_per_cm3": 2.1e+19, "conduction_bottom_at": "zone-boundary point k = (0, 0, 0.5)", "distance_to_the_next_conduction_band_eV": 0.34, "hole_mass_mₑ": 0.93, "hole_masses_by_direction_mₑ": {"along b": 0.33, "at 8° from c": 6.0, "at 8° from the normal to the bc plane": 23}, "hole_density_of_states_mass_mₑ": 3.5, "effective_density_of_valence_states_at_300_K_per_cm3": 1.7e+20, "valence_top_at": "near k = (0.46, 0, −0.42)", "distance_to_the_next_valence_band_eV": 0.03}, "ground_state": {"method": "r²SCAN+rVV10", "program": "dft", "energy_above_hull_meV_per_atom": 38, "magnetic_order": "none"}, "notes_on_the_results": {"notes": ["HSE06 puts the valence top at zone-boundary point k = (1, 0, −0.5), so the holes' masses may differ from these."]}, "run_times": {"this_property": ["r²SCAN+rVV10 single point with band energies, 6 runs (9 atoms, 48 k-points): from 6 s (bands at 64 k-points) to 20 s (bands at 272 k-points) on 16 vCPUs (Intel Xeon), summing to 69 s.", "r²SCAN+rVV10 single point with band energies (9 atoms, 48 k-points, bands at 1 k-point): 6 s on 4 vCPUs (Intel Xeon).", "BoltzTraP2, band interpolation and Boltzmann transport (9 atoms, 5 bands, 628 irreducible k-points): 36 s on 4 vCPUs (AMD EPYC).", "Together these used 21 vCPU-minutes."]}}